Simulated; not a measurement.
{"formula": "Ca6Pd3Au", "space_group": "P2_1/m", "property": "electric field gradients and quadrupole couplings", "method": {"name": "r²SCAN", "program": "our DFT code", "known_error": "These runs use's own PAW data, which differ from the ground state's."}, "notes": ["The gradients are for atoms at rest. Vzz is the tensor's principal value of largest size. A coupling is the size of eQVzz/h, for the isotope's tabulated quadrupole moment Q (Stone, IAEA, INDC(NDS)-0833, 2021). A site's number counts its element's sites in the structure's order.", "Spin–orbit coupling is left out, which can move the gradients at and beside Au. In our tests it moved some heavy elements' by next to nothing, and Bi's in Bi₂Se₃ by over half."], "caution": "Some of these results are doubtful; see the notes after them.", "values": {"sites": {"Ca1": {"Vzz_1e21_V_per_m2": 0.55, "asymmetry": 0.3, "isotope": "43Ca", "quadrupole_coupling_size_MHz": 0.544, "highest_NQR_line_MHz": 0.116}, "Ca2": {"Vzz_1e21_V_per_m2": -1.14, "asymmetry": 0.1, "isotope": "43Ca", "quadrupole_coupling_size_MHz": 1.12, "highest_NQR_line_MHz": 0.241}, "Ca3": {"Vzz_1e21_V_per_m2": 2.67, "asymmetry": 0.17, "isotope": "43Ca", "quadrupole_coupling_size_MHz": 2.63, "highest_NQR_line_MHz": 0.562}, "Ca4": {"Vzz_1e21_V_per_m2": -1.89, "asymmetry": 0.5, "isotope": "43Ca", "quadrupole_coupling_size_MHz": 1.86, "highest_NQR_line_MHz": 0.389}, "Ca5": {"Vzz_1e21_V_per_m2": 2.47, "asymmetry": 0.01, "isotope": "43Ca", "quadrupole_coupling_size_MHz": 2.44, "highest_NQR_line_MHz": 0.523}, "Ca6": {"Vzz_1e21_V_per_m2": 1.97, "asymmetry": 0.16, "isotope": "43Ca", "quadrupole_coupling_size_MHz": 1.94, "highest_NQR_line_MHz": 0.416}, "Pd1": {"Vzz_1e21_V_per_m2": -5.91, "asymmetry": 0.71, "isotope": "105Pd", "quadrupole_coupling_size_MHz": 94.4, "highest_NQR_line_MHz": 26.2}, "Pd2": {"Vzz_1e21_V_per_m2": 7.45, "asymmetry": 0.36, "isotope": "105Pd", "quadrupole_coupling_size_MHz": 119, "highest_NQR_line_MHz": 34.8}, "Pd3": {"Vzz_1e21_V_per_m2": 3.28, "asymmetry": 0.61, "isotope": "105Pd", "quadrupole_coupling_size_MHz": 52.4, "highest_NQR_line_MHz": 14.8}, "Au": {"Vzz_1e21_V_per_m2": -12.2, "asymmetry": 0.97, "isotope": "197Au", "quadrupole_coupling_size_MHz": 161, "highest_NQR_line_MHz": 92.6}}}, "structure": {"cell": {"a": 10.782, "b": 4.201, "c": 12.956, "beta": 110.33}, "sites": [["Ca", "2e", 0.0176, 0.25, 0.3892], ["Ca", "2e", 0.0728, 0.25, 0.9097], ["Ca", "2e", 0.3891, 0.25, 0.5691], ["Ca", "2e", 0.6553, 0.25, 0.1976], ["Ca", "2e", 0.6567, 0.25, 0.9013], ["Ca", "2e", 0.7567, 0.25, 0.678], ["Pd", "2e", 0.1433, 0.25, 0.1581], ["Pd", "2e", 0.4071, 0.25, 0.968], ["Pd", "2e", 0.806, 0.25, 0.4724], ["Au", "2e", 0.423, 0.25, 0.2901]], "relaxed_in": "r²SCAN", "starting_structure": "a calculated one from the Alexandria database"}, "ground_state": {"method": "r²SCAN", "program": "our DFT code", "energy_above_hull_meV_per_atom": 78, "magnetic_order": "none"}, "notes_on_the_results": {"notes": ["By Löwdin's projections in our DFT code, Au's d orbitals hold 9.69 electrons, and dxy + dx²−y² − (dxz + dyz)/2 − dz² is 0.00, with z along the axis of Vzz. These counts move charge from anions to cations, so they compare only between sites with like neighbours, and to about 0.03 electron. A positive imbalance makes Vzz more positive, but uneven p orbitals, which aren't counted, often outweigh it.", "The gradient at Pd1, Pd2 and Pd3 is what is left of large parts that cancel. In our repeats of gradients over 0.3 × 10²¹ V/m² that passed our other checks, our DFT code's and VASP's sizes differed by over a quarter at 3 of 36 sites of Pd.", "The gradient at Au is less sure than the known error says. Those of linear gold(I) were 11 to 38% too small, and those of square-planar gold(III) up to 1.9 mm/s off, most of all where the measured one is near zero.", "At Ca1, Ca2, Ca3, Ca4, Ca5, Ca6, Pd1, Pd2 and Pd3, a coarser mesh of k-points may change the gradient by up to a quarter, or by 0.04 × 10²¹ V/m² where it is small.", "Where the asymmetry is near 1, Vzz's sign and axis say little."]}, "run_times": {"this_property": ["Our DFT code, r²SCAN single point with electric field gradients (20 atoms, 360 k-points): 6.4 min on 16 vCPUs (Intel Xeon).", "Our DFT code, r²SCAN single point with electric field gradients on a coarser k-mesh as a check (20 atoms, 168 k-points): 89 s on 4 vCPUs (Intel Xeon).", "Our DFT code, r²SCAN single point (20 atoms, 168 k-points): 55 s on 16 vCPUs (Intel Xeon).", "Together these used 2.0 vCPU-hours."]}}